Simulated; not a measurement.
{"formula": "In2Sn3S7", "space_group": "P2_1/m", "property": "elastic stiffness", "method": {"name": "r²SCAN, from the stresses under strains of about 1% with the atoms relaxed, at 0 K", "program": "dft", "known_error": "In our tests of r²SCAN on semiconductors and insulators without moments, the bulk modulus was typically 6% from the measured one (167 crystals), and the shear modulus 4%, mostly too high (57)."}, "notes": ["The constants are the independent ones, in Voigt's notation, with x along a and y in the plane of a and b.", "The first three moduli are a polycrystal's, as Hill's means of Reuss's and Voigt's bounds, and they give the sound speeds and the Debye temperature. The hydrostatic bulk modulus is a single crystal's, in the limit of zero pressure. The minimum conductivity is Cahill's estimate of what vibrations alone would carry in the same solid fully disordered, at high temperature, and isn't the crystal's.", "An elastically stable crystal can still have unstable vibrations.", "The values leave out spin–orbit coupling."], "values": {"bulk_modulus_GPa": 38.7, "shear_modulus_GPa": 23.6, "young_modulus_GPa": 58.9, "poisson_ratio": 0.25, "elastically_stable": true, "elastic_constants_GPa": {"C11": 74.1, "C12": 21.6, "C13": 19.3, "C22": 106, "C23": 24.4, "C33": 52.0, "C44": 25.5, "C55": 24.5, "C66": 18.8, "C15": 2.0, "C25": -1.6, "C35": -3.1, "C46": -6.4}, "density_g_per_cm3": 4.83, "hydrostatic_bulk_modulus_GPa": 37.0, "bulk_modulus_bounds_GPa": [37.0, 40.3], "shear_modulus_bounds_GPa": [22.4, 24.9], "universal_anisotropy_index": 0.65, "bulk_over_shear_modulus": 1.64, "young_moduli_along_x_y_z_GPa": [64.9, 92.3, 43.0], "linear_compressibilities_along_x_y_z_per_TPa": [8.49, 4.48, 14.1], "longitudinal_sound_speed_km_per_s": 3.81, "transverse_sound_speed_km_per_s": 2.21, "mean_sound_speed_km_per_s": 2.45, "debye_temperature_K": 256, "minimum_lattice_thermal_conductivity_W_per_m_K": 0.56}, "structure": {"cell": {"a": 11.529, "b": 3.791, "c": 13.237, "beta": 105.67}, "sites": [["In", "2e", 0.0193, 0.25, 0.1247], ["In", "2e", 0.9717, 0.25, 0.6095], ["Sn", "2e", 0.302, 0.25, -0.0152], ["Sn", "2e", 0.3414, 0.25, 0.7202], ["Sn", "2e", 0.3894, 0.25, 0.389], ["S", "2e", 0.1053, 0.25, 0.8191], ["S", "2e", 0.1555, 0.25, 0.3275], ["S", "2e", 0.5892, 0.25, 0.734], ["S", "2e", 0.6037, 0.25, 0.1266], ["S", "2e", 0.6195, 0.25, 0.475], ["S", "2e", 0.8603, 0.25, 0.9394], ["S", "2e", 0.8833, 0.25, 0.4104]], "relaxed_in": "r²SCAN", "starting_structure": "a calculated one from the Materials Project"}, "ground_state": {"method": "r²SCAN", "program": "dft", "energy_above_hull_meV_per_atom": 41, "magnetic_order": "none"}, "notes_on_the_results": {"notes": ["The remaining notes are on the crystal's structure and ground state.", "At its size, the gap in r²SCAN is typically 20 to 40% too narrow, by our tests, and can be under half the real one."]}, "run_times": {"this_property": ["r²SCAN relaxation in a fixed cell for the elastic constants, 9 runs (24 atoms, 96 k-points): from 34 s (4 steps) to 1.9 min (8 steps) on 16 vCPUs (AMD EPYC), summing to 10 min.", "r²SCAN single point for the elastic constants (24 atoms, 96 k-points): 15 s on 16 vCPUs (AMD EPYC).", "Together these used 2.8 vCPU-hours."]}}